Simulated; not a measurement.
{"formula": "MnS", "space_group": "F-43m", "property": "the optical frequencies, with the atoms that move in each", "method": {"name": "lattice dynamics at Γ, starting from the crystal as relaxed in r²SCAN", "program": "our DFT code", "run_in": "r²SCAN", "as_run": ["Our DFT code calculated the vibrations at Γ from displacements in r²SCAN, for the relaxed crystal, in its magnetic order and averaged over that order's domains."], "in_general": "The harmonic frequencies at the zone centre of the primitive cell are calculated in the ground state's own method and magnetic order, for a metal or an insulator. They leave out the longitudinal shift, anharmonicity and the rest of the zone, so they can't show that a crystal is stable. Against 15 or more crystals' measurements, r²SCAN's and HSE06's highest frequency was typically 2 or 3% off, more if soft. Our DFT code gives the force constants, or VASP the forces on displaced atoms, from which our own scripts take them. The scripts impose the crystal's symmetry and the acoustic sum rule, and find the modes."}, "notes": ["Our DFT code calculated the vibrations at Γ from displacements in r²SCAN, for the relaxed crystal, in its magnetic order and averaged over that order's domains."], "structure": {"cell": {"a": 5.541}, "sites": [["Mn", "4a", 0, 0, 0], ["S", "4c", 0.25, 0.25, 0.25]], "relaxed_in": "r²SCAN", "starting_structure": "a measured one from the Crystallography Open Database"}, "values": {"lowest_optical_vibration_at_Γ_in_cm⁻¹": 286, "highest_vibration_at_Γ_without_the_longitudinal_shift_in_cm⁻¹": 286}, "notes_on_the_results": {"notes": ["Optical vibrations at Γ in cm⁻¹: 286 (×3). Its kinetic energy is 63% S and 37% Mn. In a polar crystal these are the transverse frequencies.", "Each element's frequency in cm⁻¹, if one of its atoms moved in every primitive cell, all in step, with the other atoms held, as a root mean square over sites and directions: Mn 173 and S 227. That leaves out the forces between an atom and its own copies, the nearest 3.9 Å away, so an atom that moved alone could be far faster. The root mean square of all the frequencies at Γ, with the three acoustic ones as zero, is 202 cm⁻¹."]}, "run_times": {"this_calculation": ["Our DFT code, r²SCAN finite-difference Γ-point phonons with their ground state (8 atoms, 5×5×5 k-mesh, spin-polarised): 97 s on 16 vCPUs (Intel Xeon)."]}}